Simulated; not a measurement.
{"title": "Selective deposition: Mo(MeCp)(CO)₂(NO) [dicarbonyl(methylcyclopentadienyl)(nitrosyl)molybdenum] on a layer of the inhibitor SiMe₂(NMe₂)₂ [bis(dimethylamino)dimethylsilane] on bare Mo(110)", "layer": {"each_molecule_binds_by": "SiMe₂(NMe₂)₂ → SiC₆H₁₇N₂* + ½ H₂", "molecules_in_the_full_cell": 3, "molecules_per_nm2": 2.0, "note": "The layer is taken as given here, whether or not it would form and last at a process's temperature."}, "notation": "A star marks what is bound to the surface, and an inhibitor's group is written as its formula in square brackets.", "series": [{"series": "Selective deposition: Mo(MeCp)(CO)₂(NO) [dicarbonyl(methylcyclopentadienyl)(nitrosyl)molybdenum] on a layer of SiMe₂(NMe₂)₂ [bis(dimethylamino)dimethylsilane] on each surface", "what_changes": "the surface"}, {"series": "Selective deposition: each precursor on a layer of SiMe₂(NMe₂)₂ [bis(dimethylamino)dimethylsilane] on bare Mo(110)", "what_changes": "the precursor"}, {"series": "Selective deposition: Mo(MeCp)(CO)₂(NO) [dicarbonyl(methylcyclopentadienyl)(nitrosyl)molybdenum] on a layer of each inhibitor on bare Mo(110)", "what_changes": "the inhibitor"}], "method": {"slab": "The slab was cut from the bulk crystal, with 4 atomic layers. The lowest 2 are held at the bulk's places. Its pattern was then repeated in a wider cell. Learned potentials proposed the layer's packing. For this record DFT relaxed all but the 44 held atoms of the slab's 166 (Mo₈₈Si₃C₁₈H₅₁N₆), in a periodic cell of 12.96 by 13.34 Å at 117° (1.54 nm²) that is 32.5 Å high. Those atoms and that height are the full layer's.", "dft": "Plane-wave PAW DFT, with a cutoff of 540 eV (around which the plane waves fade out), a 2×2 mesh of k-points shifted from Γ by 0.5 and 0.5 of a step, Gaussian smearing of 0.2 eV and a dipole correction. Each gas is one molecule in a box, at the same cutoff. Structures were converged on r²SCAN+rVV10's own forces, to 0.05 eV/Å, or at worst 0.1, unless a doubt says otherwise, by our optimiser, in which a learned potential only chooses the next point. Each energy is then a single point with a search for lower electronic states, magnetic ones included. The values in optB88-vdW and rev-vdW-DF2 are such single points on r²SCAN+rVV10's structures, and not those methods' own minima or saddles.", "search": "The structures were proposed by the potential PET-MAD (PET-MAD-S 1.6, learned from r²SCAN without spin), with D3(BJ) added. For binding, the whole precursor was dropped on the layer from up to 32 starts, and the lowest were briefly annealed with the layer. A reaction's own start counts as bound too, unless the potential's way in to it has a hump that would hinder it. A lower start behind such a hump is noted, or listed as a reaction if it binds by over 1.8 eV. Each search's energies count from the lowest, in DFT, of a few forms of the layer alone, among them any lower one that it had itself made. These reactions were searched, unless a note says otherwise: the sort that is fastest on the clean face and up to two others, at the roomiest places that the layer leaves, and the likeliest of a few sorts of attack on the inhibitor. For each, the precursor was lowered into the layer from up to 32 starts, held with its bonds half made, and annealed. The lowest structures were climbed to saddles, or scanned along those bonds. Where the top was low, the precursor was also drawn back out by stages, to look for a higher point on its way in. DFT then converged the best path's top and its products, but didn't follow the path between them. A saddle has a negative curvature in DFT along the reacting bonds, and may have soft unstable motions besides. Where none was reached, the top is a structure that springs held, without the springs' energy, which can lie above or below the true saddle. Where the way in has a top too, the values are for the one whose free energy at 500 K is estimated to be higher, and each rate takes whichever is higher by its own method and temperature. A second learned potential also annealed some of the best structures, and its structure is used where DFT found that clearly lower. Where that had lowered a saddle much, its products were also relaxed from there, and are given if they're clearly lower. A lower pose or path, or another reaction altogether, may exist.", "states": "All of these are r²SCAN+rVV10's, unless a key names another method. An atom's number is its place in the cell, and a bonded neighbour is any atom within about 1.3 times the sum of the covalent radii, which at a saddle can be a mere contact. Energies count from the surface before the step, with any arriving gas far away. Atoms' moments are Hirshfeld's. The dipole is the whole cell's, and is positive where its positive end is on top. The room above a site is the mean distance to the inhibitors' nearest heavy atom from points 1.5, 3 and 4.5 Å above it, each counted up to 6 Å. Positions are those of the precursor and the atoms that hold it, with the vacuum along +z.", "rates": "Rates are by transition-state theory, from each named method's energies on r²SCAN+rVV10's structures, with a value for each temperature. The spread is the range of the methods' logarithms. rev-vdW-DF2 and optB88-vdW are close kin, so their agreement shows little. Gases are ideal, with their translation, rigid rotation, symmetry number and spin. Estimated vibrations come from a rule of ours, which turns a gas's rigid motions into soft vibrations and is fitted to calculated ones, so their prefactors are only typical ones. On 919 calculated states, most of them outside that fit, it misses the free energy's thermal part by 12% on average (about 13-fold in a rate at 280 °C), and by far more with bulky ligands, so it's shifted to match a like calculated state where there is one. For a bulky precursor that is bonded or reacting on an insulator's layer, that shift instead comes from fits of ours to how tightly its structure is held, made on about 4,000 calculated states. With each face left out in turn, they miss those states' thermal part by 5% on average (about threefold in a rate at 250 °C). They're less sure in the most crowded states, and at a top that is no saddle. On a conductor's layer the same fits are used, and are less sure, since they were made on insulators. They're corrected there by half of their mean miss on the clean face, for that precursor or else for others. Every site is taken to cover 0.2 nm², to match the calculated one, to ignore its neighbours and to trap each molecule that strikes it while it's empty. Desorption follows from that by detailed balance. “At once” marks a constant over kT/h, about 10¹³ s⁻¹, where this theory fails and no spread is given. A reaction's rate is how fast an unreacted site is converted for good, if that were its only reaction. A product can fall back until its by-product leaves, or until a further step uses it up, which is assumed to take a second. Only the time that a site spends unreacted is counted, so a rate can exceed that step's. A reaction with no barrier, whose product lies below the bound molecule, is taken straight from the gas, with no wait as that molecule, so its rate is an upper limit. The rate includes the wait for a molecule, so it can't exceed the collisions, and methods that all reach that limit may still differ on the barrier. Tunnelling, other conformers and a weakly bound molecule's free gliding are left out, so the spread isn't the whole error. These are single steps on an ideal face, and not rates of growth. An unbonded top on the way in has a loose molecule's estimate, plus 0.14 eV at 500 K, which is the mean excess of six such tops' own vibrations on oxides."}, "known_errors": ["This method's transition states missed our check against measurements: r²SCAN+rVV10 put 18 of 19, mostly of small molecules on silicon and metals, lower against the gas than experiments do, and was off by 0.38 eV on average (76% of their mean size, or 3.7 decades in a rate at 250 °C), and rev-vdW-DF2 by 0.30 eV (59%). A second check judged r²SCAN+rVV10's mean errors by pass marks that we fixed beforehand. Its measurements are mostly of small molecules, and its desorptions mostly of weakly bound ones, near 200 K. The 55 free-energy barriers to desorption from metals were 22% off, mostly too high, which passes, but is no better than guessing one value for all (rev-vdW-DF2 was 30% off, mostly too low, and misses). Without Au and Ag r²SCAN+rVV10's error is 32%, which would miss. The 31 on bare oxides and graphite were 18% off, which passes (rev-vdW-DF2 was 29% off, and misses). The 20 prefactors of desorption were 1.5 decades off, mostly too high, which only just passes, but is no better than guessing one value for all. The 16 free-energy barriers to a first reaction on metals were 26% off, mostly too low, which misses (rev-vdW-DF2 was 26% off, mostly too low, and misses). The 14 free-energy barriers to a layer's decomposition on metals were 51% off, mostly too high, which misses, and is no better than guessing one value for all (rev-vdW-DF2 was 50% off, and misses). The worst was four times too high, in a perfect layer that left its fragments no free site, and 3 more layers gave no value. The 10 chances that a precursor reacts at a collision were 4.2 decades off, too high in 8, which misses, and is no better than guessing one value for all (rev-vdW-DF2 was 4.0 decades off, too high in 8, and misses). About half of those references are our estimates from the dose that saturates a face, whereas the calculation is for its best site. The 12 chances that H₂ or CH₄ reacts at a collision with a metal were 1.6 decades off, too high in 12, which passes (rev-vdW-DF2 was 1.0 decades off, too high in 10, and passes). The 43 full layers' densities were 27% off, which misses. On metals the outcome was right for 42 of 43 molecules that react on heating, and 18 of 27 that leave whole, which misses. Another 5 of its slowest cases hadn't ended. No rate was checked for a precursor of Mo, Ru or Hf, on a native oxide, or for any precursor on a layer.", "The layer is one packing in a small periodic cell, on an ideal slab, and a missing molecule repeats in every cell. A real layer has a range of gaps, and boundaries and dirt, and can spread aside to make room. A co-reactant can also change it, as by hydrolysing a silane's remaining ligands. So these numbers don't say whether a real film grows. No barrier in a layer has been checked against a measurement.", "Forty cases on layers were searched again, from another seed and with twice the effort. In r²SCAN+rVV10, 76 bound states moved by 0.06 eV on average (5% of the binding), and three were lower by 0.2 to 0.9 eV. 126 reactions' tops moved by 0.15 eV (13% of their mean distance from the gas's level): 12 were lower by 0.2 to 1.3 eV, and 14 higher by 0.2 to 1.0. So the fastest rate at 250 °C moved over a hundredfold on 17 of 75 faces. Both searches share their potentials and their rules for sites, and can miss the same path.", "Outside the rates, energies are electronic ones, extrapolated to no smearing, with no zero-point, thermal or entropy terms and no spin–orbit coupling. They hold for this slab and coverage, and the slab's size wasn't varied for this case.", "These are calculated steps on ideal slabs, and no forecast of whether or where a film grows, even where the methods agree. A rule that we built on such steps called 22 of 50 published cases of selective deposition rightly (44%), where always saying “no selectivity” gets 25."], "on_the_full_layer": {"the_layer_alone": {"room_above_the_roomiest_site_Å": 2.1, "work_function_eV": 2.4, "dipole_e_Å": 2.09}, "binding": {"value": {"quantity": "adsorption energy of the whole precursor, which is negative where it binds", "eV": {"r²SCAN+rVV10": -0.7, "optB88-vdW": -0.86, "rev-vdW-DF2": -0.6}, "agreement": "The slab's 3 methods with dispersion agree on the sign, and span 0.26 eV, or 37% of r²SCAN+rVV10's value."}, "held_by": "no bond or hydrogen bond, going by distances", "shortest_distances_Å": {"its O to an inhibitor's H": 2.46}, "height_of_its_Mo_above_the_undisturbed_layer's_highest_heavy_atom_Å": 1.9, "bader_charge_of_the_bound_molecule_e": -0.29}, "reactions": [{"sort": "scission of its N–O bond", "equation": "Mo(MeCp)(CO)₂(NO) → O* + C₈H₇MoNO₂*"}, {"sort": "an attack at a lone pair of the inhibitor's N", "equation": "[C₆H₁₇N₂Si]* + Mo(MeCp)(CO)₂(NO) → [C₆H₁₇N₂Si]Mo(MeCp)(CO)(NO)* + CO", "outcome": "DFT converged a saddle. On the way in between the inhibitors, the potential found no hump that lay above both its own top of the reaction and a level 1.1 eV under the gas.", "doubts": ["Some of these results are doubtful; see the notes after them."], "values": [{"quantity": "energy of the saddle, from the layer and the gas apart", "eV": {"r²SCAN+rVV10": 1.65, "optB88-vdW": 1.43, "rev-vdW-DF2": 1.74}, "agreement": "The slab's 3 methods with dispersion agree on the sign, and span 0.31 eV, or 19% of r²SCAN+rVV10's value."}, {"quantity": "barrier, from the bound precursor to the saddle", "eV": {"r²SCAN+rVV10": 2.35, "optB88-vdW": 2.29, "rev-vdW-DF2": 2.34}, "agreement": "The slab's 3 methods with dispersion span 0.06 eV, or 3% of r²SCAN+rVV10's value."}, {"quantity": "reaction energy with all the products on the surface, from the layer and the gas apart", "eV": {"r²SCAN+rVV10": 1.06, "optB88-vdW": 0.83, "rev-vdW-DF2": 1.14}, "agreement": "The slab's 3 methods with dispersion agree on the sign, and span 0.31 eV, or 29% of r²SCAN+rVV10's value."}, {"quantity": "reaction energy with its last product in the gas, from the layer and the gas apart", "eV": {"r²SCAN+rVV10": 1.14, "optB88-vdW": 0.9, "rev-vdW-DF2": 1.18}, "agreement": "The slab's 3 methods with dispersion agree on the sign, and span 0.28 eV, or 25% of r²SCAN+rVV10's value."}], "states": [{"state": "the reaction's top", "energy_eV": 1.65, "lengths_Å": {"Mo167–N159": 2.37, "Mo167–C181": 2.32}, "height_of_its_Mo_above_the_undisturbed_layer's_highest_heavy_atom_Å": 1.6, "bonded_neighbours_Å": {"N159": "C160 1.49, C158 1.50, Si141 1.90, Mo167 2.37", "Mo167": "N185 1.80, N159 2.37, C183 1.94, C181 2.32, C169 2.40, C168 2.44, C171 2.49, C172 2.68", "C181": "O182 1.15, Mo167 2.32"}, "bader_charges_e": {"N159": -1.37, "Mo167": 1.59, "C181": 0.99}, "work_function_eV": 2.75, "dipole_e_Å": 1.79}, {"state": "the products on the surface", "energy_eV": 1.06, "lengths_Å": {"Mo167–N159": 2.33, "Mo167–C181": 3.97}, "height_of_its_Mo_above_the_undisturbed_layer's_highest_heavy_atom_Å": 1.5, "bonded_neighbours_Å": {"N159": "C160 1.48, C158 1.49, Si141 1.89, Mo167 2.33", "Mo167": "N185 1.79, N159 2.33, C183 1.93, C168 2.30, C173 2.30, C169 2.41, C172 2.42, C171 2.46", "C181": "O182 1.13"}, "bader_charges_e": {"N159": -1.38, "Mo167": 1.51, "C181": 1.19}, "work_function_eV": 2.61, "dipole_e_Å": 1.91}, {"state": "the surface without what leaves", "energy_eV": 1.14, "lengths_Å": {"Mo167–N159": 2.32}, "height_of_its_Mo_above_the_undisturbed_layer's_highest_heavy_atom_Å": 1.9, "bonded_neighbours_Å": {"N159": "C160 1.48, C158 1.48, Si141 1.87, Mo167 2.32", "Mo167": "N185 1.79, N159 2.32, C183 1.93, C173 2.29, C168 2.31, C172 2.40, C169 2.42, C171 2.46"}, "bader_charges_e": {"N159": -1.39, "Mo167": 1.51}, "work_function_eV": 3.06, "dipole_e_Å": 1.53}], "notes_on_the_results": {"doubts": ["Its saddle wasn't followed down to the reactants and the products."]}}], "not_searched": ["The clean face's reaction Mo(MeCp)(CO)₂(NO) → Mo(MeCp)(CO)₂* + NO* wasn't searched here."], "rates": {"celsius": [150, 250, 350], "gas_pressure_Pa": 10, "log10_collisions_with_a_site_per_second": [4.2, 4.2, 4.1], "the_whole_molecule": {"vibrations": "estimated", "entropy_of_adsorption_J_per_mol_K_at_250_C_and_1_bar": -191, "desorption": {"log10_prefactor_per_second_at_250_C": 17.9, "arrhenius_activation_energy_eV_at_250_C": {"r²SCAN+rVV10": 0.59, "optB88-vdW": 0.75}, "log10_rate_constant_per_second": {"r²SCAN+rVV10": [10.8, 12.2, 13.1], "rev-vdW-DF2": [12.1, "at once", "at once"], "optB88-vdW": [9.0, 10.7, 11.8], "spread": [3.1, null, null]}}, "log10_share_of_sites_taken_if_it_did_not_react": {"r²SCAN+rVV10": [-6.6, -8.0, -9.0], "rev-vdW-DF2": [-7.9, -9.0, -9.8], "optB88-vdW": [-4.8, -6.6, -7.7], "spread": [3.1, 2.4, 2.1]}}, "reactions": [{"equation": "Mo(MeCp)(CO)₂(NO) → O* + C₈H₇MoNO₂*"}, {"equation": "[C₆H₁₇N₂Si]* + Mo(MeCp)(CO)₂(NO) → [C₆H₁₇N₂Si]Mo(MeCp)(CO)(NO)* + CO, where the inhibitor's group is in square brackets", "vibrations": "estimated", "over_its_transition_state_from_the_bound_molecule": {"log10_prefactor_per_second_at_250_C": 11.7, "log10_rate_constant_per_second": {"r²SCAN+rVV10": [-15.4, -10.2, -6.7], "rev-vdW-DF2": [-15.2, -10.1, -6.6], "optB88-vdW": [-14.6, -9.6, -6.2], "spread": [0.8, 0.6, 0.5]}}, "log10_rate_per_site_per_second_if_it_were_the_only_reaction": {"r²SCAN+rVV10": [-22.0, -18.3, -15.7], "rev-vdW-DF2": [-23.1, -19.1, -16.4], "optB88-vdW": [-19.4, -16.2, -13.9], "spread": [3.7, 2.9, 2.5]}}]}}, "on_the_layer_with_one_molecule_missing": {"the_layer_alone": {"room_above_the_roomiest_site_Å": 4.3, "work_function_eV": 2.73, "dipole_e_Å": 1.81}, "binding": {"doubts": ["Some of these results are doubtful; see the notes after them."], "value": {"quantity": "adsorption energy of the whole precursor, which is negative where it binds", "eV": {"r²SCAN+rVV10": -6.69, "optB88-vdW": -5.92, "rev-vdW-DF2": -6.0}, "agreement": "The slab's 3 methods with dispersion agree on the sign, and span 0.77 eV, or 12% of r²SCAN+rVV10's value."}, "held_by": "bonding of its N to the face's Mo, bonding of its C to the face's Mo, bonding of its Mo to the face's Mo and bonding of its O to the face's Mo", "shortest_distances_Å": {"its C to the face's Mo": 2.17, "its N to the face's Mo": 2.11}, "height_of_its_Mo_above_the_undisturbed_layer's_highest_heavy_atom_Å": -2.4, "bader_charge_of_the_bound_molecule_e": -3.41, "notes_on_the_results": {"doubts": ["It counts as whole here, but has taken so much charge from the surface that it has all but reacted."]}}, "reactions": [{"sort": "scission of its N–O bond", "equation": "Mo(MeCp)(CO)₂(NO) → O* + C₈H₇MoNO₂*"}, {"sort": "the reaction of a pose as DFT relaxed it", "equation": "Mo(MeCp)(CO)₂(NO) → its products* (N–O parted)", "outcome": "A pose that the learned potential had reached from the gas, with springs keeping the precursor whole, reacted as DFT relaxed it. No barrier before that pose was searched for.", "values": [{"quantity": "reaction energy with all the products on the surface, from the layer and the gas apart", "eV": {"r²SCAN+rVV10": -10.33, "optB88-vdW": -9.47, "rev-vdW-DF2": -9.48}, "agreement": "The slab's 3 methods with dispersion agree on the sign, and span 0.86 eV, or 8% of r²SCAN+rVV10's value."}], "states": [{"state": "the products on the surface", "energy_eV": -10.33, "height_of_its_Mo_above_the_undisturbed_layer's_highest_heavy_atom_Å": -2.4, "bonded_neighbours_Å": {"Mo141": "N159 2.00, C157 2.00, C155 2.02, C142 2.36, C147 2.36, C145 2.37, C146 2.37, C143 2.39, Mo74 2.80, Mo70 2.82, Mo80 2.84"}, "bader_charges_e": {"Mo141": 1.47}, "work_function_eV": 2.77, "dipole_e_Å": 1.76}]}], "not_searched": ["No further reaction was searched, since in the learned potential the precursor reacts freely with the face itself."], "note_on_the_rates": "The bound precursor hardly leaves at these temperatures, so its metal is taken up however slowly it then reacts.", "rates": {"celsius": [150, 250, 350], "gas_pressure_Pa": 10, "log10_collisions_with_a_site_per_second": [4.2, 4.2, 4.1], "the_whole_molecule": {"vibrations": "estimated", "entropy_of_adsorption_J_per_mol_K_at_250_C_and_1_bar": -263, "desorption": {"log10_prefactor_per_second_at_250_C": 21.7, "arrhenius_activation_energy_eV_at_250_C": {"r²SCAN+rVV10": 6.65, "rev-vdW-DF2": 5.96, "optB88-vdW": 5.89}, "log10_rate_constant_per_second": {"r²SCAN+rVV10": [-57.6, -42.4, -32.1], "rev-vdW-DF2": [-49.4, -35.8, -26.6], "optB88-vdW": [-48.5, -35.0, -25.9], "spread": [9.1, 7.4, 6.2]}}, "log10_share_of_sites_taken_if_it_did_not_react": {"r²SCAN+rVV10": [0.0, 0.0, 0.0], "rev-vdW-DF2": [0.0, 0.0, 0.0], "optB88-vdW": [0.0, 0.0, 0.0], "spread": [0.0, 0.0, 0.0]}}, "reactions": [{"equation": "Mo(MeCp)(CO)₂(NO) → O* + C₈H₇MoNO₂*"}, {"equation": "Mo(MeCp)(CO)₂(NO) → its products* (N–O parted)", "note": "No barrier was found on the path to its product, so its rate is an upper limit.", "vibrations": "estimated", "log10_rate_per_site_per_second_if_it_were_the_only_reaction": {"r²SCAN+rVV10": [4.2, 4.2, 4.1], "rev-vdW-DF2": [4.2, 4.2, 4.1], "optB88-vdW": [4.2, 4.2, 4.1], "spread": [0.0, 0.0, 0.0]}}]}}, "run_times": ["annealing of the layer with the learned potential PET-MAD and D3(BJ), 2 runs (140 to 166 atoms): 436 to 568 s each on 16 vCPUs (AMD EPYC).", "search for the precursor's poses on the layer with the learned potential PET-MAD and D3(BJ), 2 runs (160 to 186 atoms): 806 to 1,416 s each on 16 vCPUs (AMD EPYC, Intel Xeon).", "search for the precursor's reaction in the layer with the learned potential PET-MAD and D3(BJ), 3 runs (160 to 186 atoms): 4,054 to 5,337 s each on 16 vCPUs (AMD EPYC).", "r²SCAN+rVV10 relaxation of a molecule in the DFT code, with the learned potential PET-MAD choosing the steps (20 atoms): 102 s on 16 vCPUs (Intel Xeon).", "r²SCAN+rVV10 single point of a molecule in the DFT code, with a search for lower electronic states (20 atoms): 65 s on 16 vCPUs (AMD EPYC).", "r²SCAN+rVV10 relaxation, with the learned potential PET-MAD choosing the steps, 14 runs (140 to 186 atoms): 90 to 2,866 s each on 16 vCPUs (AMD EPYC, Intel Xeon).", "anneals by molecular dynamics, and relaxations with a learned potential, and not DFT, 5 runs (160 to 186 atoms): 67 to 160 s each on one shared H100.", "r²SCAN+rVV10 single point, with a search for lower electronic states, 13 runs (140 to 186 atoms): 969 to 5,332 s each on 16 vCPUs (AMD EPYC, Intel Xeon).", "r²SCAN+rVV10 search for a saddle in the DFT code, with the learned potential PET-MAD choosing the steps, 5 runs (160 to 186 atoms): 1,539 to 3,098 s each on 16 vCPUs (AMD EPYC, Intel Xeon).", "r²SCAN+rVV10 search for a saddle in the DFT code, with the learned potential PET-MAD choosing the steps (186 atoms): 1,384 s on 32 vCPUs (Intel Xeon).", "r²SCAN+rVV10 single point, with a search for lower electronic states (186 atoms): 518 s on 32 vCPUs (AMD EPYC).", "r²SCAN+rVV10 held relaxation, with the learned potential PET-MAD choosing the steps (186 atoms): 1,680 s on 16 vCPUs (Intel Xeon).", "r²SCAN+rVV10 relaxation of a molecule in the DFT code, with the learned potential PET-MAD choosing the steps (2 atoms): 14 s on 8 vCPUs (AMD EPYC).", "r²SCAN+rVV10 single point of a molecule in the DFT code, with a search for lower electronic states (2 atoms): 18 s on 8 vCPUs (AMD EPYC).", "rev-vdW-DF2 single point, with a search for lower electronic states, 11 runs (140 to 186 atoms): 564 to 2,678 s each on 16 vCPUs (AMD EPYC, Intel Xeon).", "optB88-vdW single point, with a search for lower electronic states, 11 runs (140 to 186 atoms): 490 to 2,878 s each on 16 vCPUs (AMD EPYC, Intel Xeon).", "rev-vdW-DF2 single point of a molecule in the DFT code, with a search for lower electronic states (20 atoms): 19 s on 16 vCPUs (AMD EPYC).", "optB88-vdW single point of a molecule in the DFT code, with a search for lower electronic states (20 atoms): 22 s on 16 vCPUs (AMD EPYC).", "rev-vdW-DF2 single point, with a search for lower electronic states, 2 runs (186 atoms): 1,246 to 2,648 s each on 32 vCPUs (Intel Xeon).", "optB88-vdW single point, with a search for lower electronic states, 2 runs (186 atoms): 422 to 2,267 s each on 32 vCPUs (AMD EPYC, Intel Xeon).", "rev-vdW-DF2 single point of a molecule in the DFT code, with a search for lower electronic states (2 atoms): 12 s on 8 vCPUs (AMD EPYC).", "optB88-vdW single point of a molecule in the DFT code, with a search for lower electronic states (2 atoms): 10 s on 8 vCPUs (AMD EPYC)."]}